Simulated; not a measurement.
{"formula": "V2Br3Cl", "space_group": "C2/m", "property": "orbital make-up of the electronic states", "method": {"name": "r²SCAN+U+rVV10 (U = 1 eV on V), with Löwdin's projections of the states", "program": "our DFT code", "known_error": "In our tests on eleven compounds of Cr to Ni, VASP's U, which acts on other orbitals than our DFT code's, gave the d states 1 to 9 points more of the valence edge, in one made the lowest empty state another band's, and moved the d states' centre up by up to 0.4 eV and the anion's p down by up to 0.6 in the five where those were compared, while another choice of orbitals often changes a share by 10 to 60% of itself."}, "notes": ["Our DFT code projects the states on free atoms' orbitals, made orthogonal by Löwdin's method, and our own script averages over energy, so counts and shares are approximate.", "A shell's centre is the mean energy of the middle 80% of its filled states, over all its element's atoms, and its marks are the means around their 10% and 90% points. Its count includes its share of the bonds, so a formally empty shell has one too.", "Energies are from the valence-band top, and states are counted down to −17 eV. A shell may have gaps between its marks, so its centre is a mean and needn't be a level. Weight in a distant band can pull a mark far out, and the centre too.", "The U lowers the filled states of the shell that it acts on and raises the empty ones, so these figures depend on its size.", "The shares of the highest filled and the lowest empty state are means over any states that are degenerate with them. Those within 0.3 eV can differ, since a flatter band nearby can outweigh that state.", "The rest of the states lies in shells that aren't named, such as most elements' outer s, or in no orbital, as between the atoms. Most metals' empty p shells aren't projected on, so their neighbours' counts and shares take in part of that weight.", "These states are calculated without spin–orbit coupling, which would split Br 4p.", "The remaining notes are on the crystal's structure and ground state.", "A non-collinear magnetic order, of which none was calculated, may be lower.", "In our tests on five chlorides and bromides, the gap in r²SCAN with a U was up to 1.5 eV too narrow.", "r²SCAN+U+rVV10 can choose the wrong magnetic order, or give one to a crystal that really has none."], "values": {"filled_shells": {"V 3d": {"electrons_per_atom": 3.7, "centre_eV": -0.96, "lower_mark_eV": -4.0, "upper_mark_eV": -0.1}, "Br 4p": {"electrons_per_atom": 5.4, "centre_eV": -3.35, "lower_mark_eV": -4.8, "upper_mark_eV": -2.2}, "Cl 3p": {"electrons_per_atom": 5.5, "centre_eV": -4.05, "lower_mark_eV": -5.1, "upper_mark_eV": -2.7}}, "shares_within_0.3_eV_of_the_valence_band_top_percent": {"V 3d": 87, "Br 4p": 10, "Cl 3p": 2, "the rest": 1}, "shares_within_0.3_eV_of_the_conduction_band_bottom_percent": {"V 3d": 81, "Br 4p": 11, "Cl 3p": 3, "the rest": 5}, "shares_of_the_highest_filled_state_percent": {"V 3d": 81, "Br 4p": 15, "Cl 3p": 3, "the rest": 1}, "shares_of_the_lowest_empty_state_percent": {"V 3d": 82, "Br 4p": 11, "Cl 3p": 1, "the rest": 6}}, "structure": {"cell": {"a": 16.271, "b": 3.765, "c": 12.76, "beta": 130.21}, "sites": [["V", "4i", 0.2488, 0, 0.1264], ["V", "4i", 0.252, 0, 0.6277], ["Br", "4i", 0.1244, 0, 0.1906], ["Br", "4i", 0.3721, 0, 0.554], ["Br", "4i", 0.3718, 0, 0.0599], ["Cl", "4i", 0.1444, 0, 0.7053]], "relaxed_in": "r²SCAN+U+rVV10 (U = 1 eV on V)", "starting_structure": "a calculated one from the Alexandria database"}, "ground_state": {"method": "r²SCAN+U+rVV10", "program": "our DFT code", "energy_above_hull_meV_per_atom": 6, "magnetic_order": "antiferromagnetic"}, "run_times": {"this_property": ["Our DFT code, r²SCAN+U+rVV10 single point with density of states (12 atoms, 7×7×7 k-mesh, 15×15×15 k-mesh for the density of states, spin-polarised): 15 min on 16 vCPUs (Intel Xeon)."]}}